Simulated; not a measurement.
{"formula": "K2ReH9", "space_group": "P-62m", "property": "relaxed structure and ground state", "method": {"name": "optB86b-vdW", "program": "VASP 6.6.1", "in_general": "The crystal is relaxed with density functional theory in VASP, a plane-wave PAW code, using optB86b-vdW, a nonlocal van der Waals functional, with spin. DFT starts from a learned potential's guess (PET-MAD or PET-OMat) where that lies near the starting structure, and from the starting structure too where the guess goes far. A few collinear magnetic orders are tried wherever a moment survives, and the relaxation keeps the starting symmetry unless such an order lowers it. All this is at 0 K, for perfectly ordered crystals, without zero-point energy, spin–orbit coupling or a Hubbard U. VASP gives the energies, forces and stresses, and our own optimiser moves the atoms and the cell, with the stress corrected for the finite cutoff."}, "structure": {"cell": {"a": 9.443, "c": 5.472}, "sites": [["K", "3f", 0.408, 0, 0], ["K", "3g", 0.7368, 0, 0.5], ["Re", "1a", 0, 0, 0], ["Re", "2d", "1/3", "2/3", 0.5], ["H", "3f", 0.8211, 0, 0], ["H", "6i", 0.129, 0, 0.2187], ["H", "6k", 0.1411, 0.5063, 0.5], ["H", "12l", 0.2205, 0.6898, 0.2743]], "relaxed_in": "optB86b-vdW", "starting_structure": "a measured one from the Crystallography Open Database", "before_relaxation": {"space_group": "P-62m", "cell": {"a": 9.599, "c": 5.549}, "sites": [["K", "3f", 0.4124, 0, 0], ["K", "3g", 0.7373, 0, 0.5], ["Re", "1a", 0, 0, 0], ["Re", "2d", "1/3", "2/3", 0.5], ["H", "3f", 0.825, 0, 0], ["H", "6i", 0.1288, 0, 0.2077], ["H", "6k", 0.1442, 0.5127, 0.5], ["H", "12l", 0.2238, 0.6916, 0.2805]]}}, "values": {"volume_Å3_per_atom": 11.74, "density_g_per_cm3": 3.22, "formation_energy_eV_per_atom": -0.285, "band_gap_eV": 5.09, "least_direct_gap_eV": 5.2, "magnetic_order": "none"}, "measured": ["Measured at an unlisted temperature: a = 9.599 Å and c = 5.549 Å (Bronger et al., Zeitschrift für anorganische und allgemeine Chemie 625, 1143, 1999; COD 1520899). The relaxed volume is 4.6% smaller. In the measured cell, the relaxed fractional coordinates put every atom within 0.07 Å of its measured place."], "notes_on_the_results": {"notes": ["Relaxed K₂ReH₉: space group P-62m, 36 atoms in the primitive cell, 11.74 Å³ per atom, 3.22 g/cm³", "Neighbours: K1 has 14 H at 2.85 to 2.98 Å. K2 has 14 H at 2.64 to 3.07 Å. Re1 and Re2 have 9 H at 1.69 to 1.71 Å [ReH₉ tricapped trigonal prism]. H1 has 1 Re at 1.69 Å and 2 K at 2.85 Å. H2 and H4 have 1 Re at 1.71 Å and 3 K at 2.64 to 2.96 Å. H3 has 1 Re at 1.69 Å and 4 K (2 at 2.98, 1 at 3.04 and 1 at 3.07 Å). The shortest K–Re distance is 3.53 Å.", "Formation energy: −0.285 eV per atom, from bcc K (space group Im-3m), hcp Re (space group P6_3/mmc) and H₂ molecules.", "Magnetism: no moments survive from a start with parallel spins.", "Band gap (optB86b-vdW): 5.09 eV, indirect, from L to K. The least direct gap is 5.20 eV, at H."]}, "run_times": {"this_calculation": ["The learned potential PET-MAD, first guess at the structure, which DFT may not use (36 atoms): 11 s on 4 vCPUs (AMD EPYC).", "VASP, optB86b-vdW single point, 2 runs (36 atoms): 90 s (96 k-points) and 2.2 min (16 k-points, spin-polarised, light settings) on 32 vCPUs (AMD EPYC).", "The learned potential PET-OMat, finite-difference Hessian to precondition DFT's relaxation (36 atoms): 12 s on 4 vCPUs (AMD EPYC).", "VASP, optB86b-vdW relaxation (36 atoms, 16 k-points, 3 steps): 6.3 min on 32 vCPUs (AMD EPYC).", "VASP, optB86b-vdW single point with band energies (36 atoms, 45 k-points, bands at 71 k-points): 3.3 min on 32 vCPUs (AMD EPYC).", "Together these used 7.1 vCPU-hours."]}}